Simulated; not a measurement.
{"formula": "MgPdPt14", "space_group": "P4/mmm", "property": "relaxed structure and formation energy", "method": {"name": "r²SCAN", "program": "dft", "known_error": "On alloys and other crystals with few anions or none in our tests, it missed measured formation enthalpies by 0.05 eV per atom and volumes by 1.5% on average. Its competing phases and elements may have used any of our builds. Put on one zero, their energies agreed within 0.13 meV per atom in nine of ten, but about one magnetic run in fifty ended in another state."}, "notes": ["A learned potential took the relaxation's first steps, and DFT finished it. No distortion of lower symmetry was looked for, except any that an order of spins or orbitals brings, so the crystal may be unstable against one.", "The values with spin–orbit coupling rest on a further run, with no atom moved. All the others leave it out.", "The hull is built from a list of measured and predicted phases of these elements, in the same method. Most of those were relaxed by a learned potential and then loosely by DFT, which in a few left the potential's cell as it was.", "In our tests the cohesive energies of 22 transition metals missed by 0.4 eV per atom on average, and a compound carries its elements' errors in proportion.", "The states at the Fermi level are averaged over about 0.1 eV.", "A label such as Pt1 counts that element's sites, in the structure's order.", "The formation energy is relative to hcp Mg, fcc Pd (ferromagnetic in r²SCAN, unlike the real metal; the moments lower that metal by about 10 meV per Pd atom) and fcc Pt.", "Our list of phases has no other structure of this formula, so none was compared."], "caution": "Some of these results are doubtful; see the notes after them.", "values": {"formation_energy_eV_per_atom": -0.167, "energy_above_hull_meV_per_atom": 15, "cohesive_energy_eV_per_atom": 5.5, "band_gap_eV": 0.0, "states_at_fermi_level_per_eV_per_atom": 1.47, "unenhanced_sommerfeld_coefficient_mJ_per_K2_per_mol_of_atoms": 3.46, "density_g_per_cm3": 19.51, "volume_Å3_per_atom": 15.22, "magnetic_order": "none", "formation_energy_with_spin_orbit_eV_per_atom": -0.16, "band_gap_with_spin_orbit_eV": 0.0, "states_at_fermi_level_with_spin_orbit_per_eV_per_atom": 1.29, "dimensions_of_bonding": 3, "is_polar": false, "nearest_neighbours_Å": {"Pt–Pt": 2.76, "Mg–Pt": 2.77, "Pd–Pt": 2.77}, "neighbours": {"Mg": "12 Pt at 2.77 Å [cuboctahedron]", "Pd": "12 Pt (4 at 2.77 and 8 at 2.78 Å) [cuboctahedron]", "Pt1, Pt2 and Pt3": "12 Pt at 2.77 to 2.81 Å [cuboctahedron]", "Pt4": "2 Mg at 2.77 Å, 2 Pd at 2.77 Å and 8 Pt at 2.77 Å [cuboctahedron]", "Pt5": "10 Pt at 2.76 to 2.81 Å, 1 Mg at 2.77 Å and 1 Pd at 2.78 Å [cuboctahedron]"}, "shortest_distances_of_other_pairs_Å": {"Mg–Pd": 3.92}, "lowest_mixture_of_other_formulas": [{"formula": "MgPt7", "space_group": "Fm-3m", "share_of_atoms": 0.5, "formation_energy_eV_per_atom": -0.348, "structure_is_from": "the Materials Project"}, {"formula": "PdPt3", "space_group": "Cmmm", "share_of_atoms": 0.25, "formation_energy_eV_per_atom": -0.03, "structure_is_from": "Alexandria"}, {"formula": "Pt", "share_of_atoms": 0.25}], "energy_above_that_mixture_meV_per_atom": 15}, "structure": {"cell": {"a": 5.54, "c": 7.936}, "sites": [["Mg", "1a", 0, 0, 0], ["Pd", "1c", 0.5, 0.5, 0], ["Pt", "1b", 0, 0, 0.5], ["Pt", "1d", 0.5, 0.5, 0.5], ["Pt", "2e", 0, 0.5, 0.5], ["Pt", "2f", 0, 0.5, 0], ["Pt", "8r", 0.2492, 0.2492, 0.2471]], "relaxed_in": "r²SCAN", "before_relaxation": {"source": "a calculated one from the Alexandria database", "space_group": "P4/mmm", "cell": {"a": 5.632, "c": 7.863}, "sites": [["Mg", "1a", 0, 0, 0], ["Pd", "1c", 0.5, 0.5, 0], ["Pt", "1b", 0, 0, 0.5], ["Pt", "1d", 0.5, 0.5, 0.5], ["Pt", "2e", 0, 0.5, 0.5], ["Pt", "2f", 0, 0.5, 0], ["Pt", "8r", 0.2493, 0.2493, 0.2476]]}}, "notes_on_the_results": {"notes": ["No lower state came from starting with parallel or opposed spins.", "Spin–orbit coupling's change in the states at the Fermi level is so large that it may come from a sharp peak in the density of states, and is then unreliable."]}, "run_times": {"relaxation_and_ground_state": ["The learned potential PET-MAD, first guess at the structure, which DFT may not use (16 atoms): 17 s on 4 vCPUs (AMD EPYC).", "r²SCAN single point, 17 runs (16 atoms): from 15 s (36 k-points, spin-polarised) to 71 s (150 k-points, spin-polarised, light settings) on 4 vCPUs, summing to 11 min.", "r²SCAN single point, 4 runs (16 atoms): from 21 s to 43 s (both of those: 150 k-points, spin-polarised, light settings) on 16 vCPUs, summing to 1.9 min.", "r²SCAN relaxation (16 atoms, 150 k-points, 4 steps): 13 s on 16 vCPUs (Intel Xeon).", "r²SCAN single point with band energies (16 atoms, 245 k-points, bands at 100 k-points): 12 s on 16 vCPUs (AMD EPYC).", "r²SCAN single point with density of states (16 atoms, 72 k-points, 576-point k-mesh for the density of states): 16 s on 16 vCPUs (Intel Xeon).", "r²SCAN+SOC single point with density of states (16 atoms, 72 k-points, 576-point k-mesh for the density of states): 32 s on 16 vCPUs (Intel Xeon).", "Together these used 95 vCPU-minutes."]}}